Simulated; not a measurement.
{"reaction": "RhCp(C2H4)(CO) → RhCp(C2H4) + CO", "what": "Loss of CO from carbonyl(cyclopentadienyl)(ethylene)rhodium as a neutral molecule, in the gas", "ligands": {"Cp": "cyclopentadienyl", "C2H4": "ethylene", "CO": "carbonyl"}, "about": "Each species is calculated as one uncharged molecule in vacuum, in its lowest form found, whatever its form in a real solid, liquid or vapour. Molecules are chosen to fill series, and some have never been made.", "series": ["Loss of CO from MCp(C2H4)(CO) as a neutral molecule, in the gas", "Loss of CO from RhCp(CO)Z (Z neutral) as a neutral molecule, in the gas"], "method": {"program": "The DFT code, in Gaussian basis sets, with all electrons and scalar relativity (X2C).", "structures": "Shapes, conformers and spins were searched with the learned potential OrbMol-v2. The lowest few of each spin were then relaxed in PBE0-D3(BJ), which also gave the harmonic vibrations. That used x2c-TZVPPall on C and H, and the energies' basis on other atoms.", "energies": "Single points on those structures, each with a search for lower electronic states, in x2c-TZVPPall (quadruple zeta from K on) with added diffuse functions, and with no counterpoise correction. Open shells are unrestricted, and so is a singlet where that lowers it. Each species has the spin that is lowest in ωB97M-V, which is the main method. ωB97M(2) is a double hybrid. Its second-order term can fail badly for a partly filled d shell, above all in the first row.", "CCSD(T)": "On restricted Hartree–Fock orbitals, in x2c-TZVPPall, plus MP2's change on going to x2c-QZVPPall with added diffuse functions. Hf to Hg instead have cc-pwCVTZ-PP and cc-pwCVQZ-PP, with core potentials. The valence is correlated, with any shells just under it, and the rest is frozen. It isn't extrapolated to a complete basis.", "thermal_terms": "An ideal gas at 1 bar, of rigid rotors with PBE0-D3(BJ)'s unscaled harmonic vibrations. The entropy of modes under about 100 cm⁻¹ is damped by Grimme's formula. Only one conformer counts, so entropies and free energies of floppy molecules are rough. All the methods share these terms, and the spin–orbit shift.", "charges_and_bond_orders": "Intrinsic charges and spin populations come from the DFT code's own form of intrinsic atomic orbitals, and bond orders are Wiberg–Mayer indices in similar orbitals.", "spin_orbit_coupling": "Its shift is that of self-consistent two-component PBE0, in a triple-zeta basis with spin–orbit core potentials on heavy atoms. A light degenerate radical has its first-order lowering instead, and a free F, Cl or Br atom has its hydride's shift plus that lowering (an atom's from the DFT code's built-in PBE atom)."}, "check_against_measurements": "This reaction counts as unchecked, as the check had too few cases like it. On 25 measured binding enthalpies of neutral ligands (mostly CO on transition metals, and amines and ethers on group 13), ωB97M-V is off by a mean of 13 kJ/mol (12%), and misses the marks that were set beforehand.", "check_of_the_search": "Of 139 random reactions that were searched again, with 2.5 times the effort and other random starts, 0 of 263 species and 2 of 32 saddles came out over 4 kJ/mol lower. The largest fall in a barrier was 41 kJ/mol (13%). The reaction enthalpies moved by a mean of 0.1 kJ/mol (0.04%). That leaves out 1 whose repeat hadn't ended.", "products_less_reactants": {"enthalpy_at_298_K_kJ_per_mol": {"ωB97M-V": 189.0, "PBE0-D3(BJ)": 219.6, "r²SCAN-D4": 239.1, "ωB97M(2)": 215.1, "CCSD(T)": 205.0}, "agreement": "The 5 values agree on its sign. They span 50 kJ/mol, or 26% of ωB97M-V's.", "its_parts_kJ_per_mol": {"ωB97M-V electronic energy": 199.9, "spin–orbit shift": -0.7, "PBE0-D3(BJ) zero-point energy": -13.5, "heating to 298 K": 3.3}, "PBE0-D3(BJ)_entropy_at_298_K_J_per_mol_K": 153, "ωB97M-V_Gibbs_energy_at_1_bar_kJ_per_mol": {"298 K": 143, "500 K": 112, "700 K": 80}, "D3(BJ)_dispersion's_part_of_PBE0's_value_kJ_per_mol": 10.4}, "the_broken_bond_in_PBE0-D3(BJ)": {"ligand": "CO", "distances_Å": {"Rh–C": 1.825}, "bond_order": 1.09, "relaxed_force_constant_N_per_m": 344, "ligand's_intrinsic_charge_e": -0.1, "ligand's_Bader_charge_e": -0.16, "electronic_energy_to_part_the_unrelaxed_fragments_kJ_per_mol": 258, "their_relaxation_afterwards_kJ_per_mol": {"the rest": -24, "the ligand": -3}}, "ceilings_on_the_rate": {"method": "A rough ceiling, as no path was searched: the equilibrium constant, times the rate at which the two products would rejoin if every collision of hard spheres 5 Å across did so, and at most kT/h. A barrier to rejoining, a change of spin or the need to line up makes the real rate lower, perhaps by powers of ten. It's the forward rate alone, in the high-pressure limit, so a small molecule at a reactor's pressure can be far slower, and a surface far faster. The rates aren't checked against measurements, and an error of 10 kJ/mol changes one 8-fold at 300 °C. The methods share their entropies, whose error can be tenfold too, and isn't in the spread.", "200 °C": {"log10_of_the_rate_per_s": {"ωB97M-V": -2.9, "PBE0-D3(BJ)": -6.3, "r²SCAN-D4": -8.4, "ωB97M(2)": -5.8, "CCSD(T)": -4.7}, "spread_across_methods_in_powers_of_ten": 5.5, "in_ωB97M-V": {"set_by": "the products' parting", "ΔH_kJ_per_mol": 188, "log10_of_the_prefactor_of_exp(−ΔH/RT)_per_s": 17.9}}, "300 °C": {"log10_of_the_rate_per_s": {"ωB97M-V": 0.7, "PBE0-D3(BJ)": -2.1, "r²SCAN-D4": -3.8, "ωB97M(2)": -1.6, "CCSD(T)": -0.7}, "spread_across_methods_in_powers_of_ten": 4.6, "in_ωB97M-V": {"set_by": "the products' parting", "ΔH_kJ_per_mol": 188, "log10_of_the_prefactor_of_exp(−ΔH/RT)_per_s": 17.8}}, "400 °C": {"log10_of_the_rate_per_s": {"ωB97M-V": 3.3, "PBE0-D3(BJ)": 0.9, "r²SCAN-D4": -0.6, "ωB97M(2)": 1.2, "CCSD(T)": 2.0}, "spread_across_methods_in_powers_of_ten": 3.9, "in_ωB97M-V": {"set_by": "the products' parting", "ΔH_kJ_per_mol": 187, "log10_of_the_prefactor_of_exp(−ΔH/RT)_per_s": 17.8}}}, "species": [{"species": "RhCp(C2H4)(CO)", "name": "carbonyl(cyclopentadienyl)(ethylene)rhodium", "formula": "C8H9ORh", "spin": "singlet", "spins_tried": ["singlet", "triplet"], "starts_relaxed": {"by the learned potential": 38, "by DFT, until clearly higher": 2}, "in_PBE0-D3(BJ)": {"bonds_to_the_centre": [{"ligand": "Cp", "count": 1, "binds": "by 5 of its 5 possible donor atoms", "distances_Å": {"Rh–C": [2.23, 2.241, 2.264, 2.274, 2.285]}, "sum_of_those_bonds'_orders": 1.0, "ligand's_intrinsic_charge_e": -0.38}, {"ligand": "C2H4", "count": 1, "binds": "by 2 of its 2 possible donor atoms", "distances_Å": {"Rh–C": [2.116, 2.118]}, "sum_of_those_bonds'_orders": 1.07, "ligand's_intrinsic_charge_e": -0.17}, {"ligand": "CO", "count": 1, "distances_Å": {"Rh–C": 1.825}, "bond_order": 1.09, "relaxed_force_constant_N_per_m": 344, "ligand's_intrinsic_charge_e": -0.1}], "angles_degrees": {"C–Rh–C2H4": [90], "C–Rh–Cp": [136], "C2H4–Rh–Cp": [134]}, "centre's_charge_e": {"intrinsic": 0.66, "Bader": 0.49}, "dipole_moment_D": 2.03, "highest_filled_level_eV": -5.89, "orbital_gap_eV": 5.17, "zero_point_energy_kJ_per_mol": 387.1, "entropy_at_298_K_J_per_mol_K": 413, "strongest_harmonic_infrared_bands_[cm⁻¹,km/mol]": [[580, 31], [808, 80], [1229, 32], [2088, 884], [3142, 22]], "atoms_Å": "Rh 0.000 0.000 0.000; C 0.967 -2.000 -0.435; C 1.979 -1.050 -0.063; C 1.760 -0.668 1.276; C 0.569 -1.317 1.708; C 0.117 -2.182 0.668; H 0.887 -2.493 -1.391; H 2.791 -0.720 -0.693; H 2.357 0.021 1.850; H 0.122 -1.225 2.686; H -0.747 -2.826 0.708; C -1.952 0.612 0.549; C -1.011 1.540 1.042; H -2.585 0.870 -0.291; H -2.374 -0.133 1.213; H -0.715 1.506 2.084; H -0.915 2.516 0.584; C -0.135 0.965 -1.543; O -0.241 1.589 -2.498"}}, {"species": "RhCp(C2H4)", "name": "(cyclopentadienyl)(ethylene)rhodium", "formula": "C7H9Rh", "spin": "singlet", "spins_tried": ["singlet", "triplet"], "electronic_energies_of_other_low_spins_over_this_one_kJ_per_mol": {"triplet": {"ωB97M-V": 32.8, "PBE0-D3(BJ)": 30.8, "r²SCAN-D4": 29.0, "ωB97M(2)": 47.5}}, "starts_relaxed": {"by the learned potential": 98, "by DFT, until clearly higher": 3}, "in_PBE0-D3(BJ)": {"bonds_to_the_centre": [{"ligand": "Cp", "count": 1, "binds": "by 5 of its 5 possible donor atoms", "distances_Å": {"Rh–C": [2.061, 2.217, 2.218, 2.269, 2.27]}, "sum_of_those_bonds'_orders": 1.53, "ligand's_intrinsic_charge_e": -0.28}, {"ligand": "C2H4", "count": 1, "binds": "by 2 of its 2 possible donor atoms", "distances_Å": {"Rh–C": [2.062, 2.062]}, "sum_of_those_bonds'_orders": 1.21, "ligand's_intrinsic_charge_e": -0.33}], "angles_degrees": {"C2H4–Rh–Cp": [146]}, "centre's_charge_e": {"intrinsic": 0.61, "Bader": 0.43}, "dipole_moment_D": 0.96, "highest_filled_level_eV": -5.29, "orbital_gap_eV": 3.32, "zero_point_energy_kJ_per_mol": 360.3, "entropy_at_298_K_J_per_mol_K": 368, "strongest_harmonic_infrared_bands_[cm⁻¹,km/mol]": [[795, 63], [950, 22], [1202, 66], [3092, 14], [3199, 25]], "atoms_Å": "Rh 0.000 0.000 0.000; C -0.229 1.508 -1.386; C -0.926 2.003 -0.220; C 0.027 2.127 0.791; C 1.329 1.823 0.245; C 1.190 1.509 -1.107; H -0.676 1.325 -2.352; H -1.985 2.183 -0.139; H -0.167 2.407 1.815; H 2.255 1.842 0.800; H 1.977 1.260 -1.800; C -0.043 -1.819 -0.970; C -1.326 -1.519 -0.430; H 0.137 -1.763 -2.038; H 0.587 -2.546 -0.459; H -2.147 -1.229 -1.078; H -1.647 -2.023 0.480"}}, {"species": "CO", "name": "carbon monoxide", "formula": "CO", "smiles": "[C-]#[O+]", "spin": "singlet"}], "run_times": ["search over shapes, conformers and spins, with the learned potential OrbMol-v2, 3 runs (2 to 19 atoms): 11 to 241 s each on 4 vCPUs (AMD EPYC, Intel Xeon).", "PBE0-D3(BJ) relaxations and vibrations, in the DFT code, 2 runs (17 to 19 atoms): 292 to 738 s each on 8 vCPUs (AMD EPYC).", "single points in four functionals, with PBE0's charges and bond orders, in the DFT code, 3 runs (17 to 19 atoms): 190 to 627 s each on 8 vCPUs (AMD EPYC).", "PBE0-D3(BJ) relaxations and vibrations, in the DFT code (2 atoms): 6 s on 4 vCPUs (AMD EPYC).", "single points in four functionals, with PBE0's charges and bond orders, in the DFT code (2 atoms): 9 s on 4 vCPUs (AMD EPYC).", "PBE0 single points without and with spin–orbit coupling, in the DFT code, 2 runs (17 to 19 atoms): 17 to 26 s each on 8 vCPUs (AMD EPYC).", "CCSD(T) in a triple-zeta basis, and MP2 in a quadruple-zeta one, in the DFT code (19 atoms): 392 s on 32 vCPUs (AMD EPYC).", "CCSD(T) in a triple-zeta basis, and MP2 in a quadruple-zeta one, in the DFT code (17 atoms): 325 s on 16 vCPUs (AMD EPYC).", "PBE0 single points without and with spin–orbit coupling, in the DFT code (2 atoms): 3 s on 4 vCPUs (AMD EPYC).", "CCSD(T) in a triple-zeta basis, and MP2 in a quadruple-zeta one, in the DFT code (2 atoms): 3 s on 4 vCPUs (AMD EPYC).", "PBE0-D3(BJ) single points of the two unrelaxed fragments, in the DFT code (17 atoms): 38 s on 8 vCPUs (AMD EPYC)."]}